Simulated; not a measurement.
{"formula": "CaTa2O6", "space_group": "Pnma", "property": "the electronic and static permittivities, Born charges and optical vibrations at Γ", "method": {"name": "the dielectric response, starting from the crystal as relaxed in LDA", "program": "our DFT code", "run_in": "LDA", "as_run": ["Our DFT code calculated the response to a field and the vibrations at Γ by perturbation theory in LDA, for the relaxed crystal."], "by_quantity": ["birefringence: LDA, of the electrons alone, at long wavelengths; in size", "refractive index: LDA, of the electrons alone, at long wavelengths"], "in_general": "Perturbation theory gives the electronic permittivity and, except in most magnets, the Born charges. Where it can't take the ground state's functional, another stands in. Harmonic vibrations give the ions' part. Against measurements, r²SCAN's electronic permittivity was typically 5% off (HSE06's 2%), at worst 31% high or 66% low, and the top frequency 3%. Across 120 crystals, r²SCAN's static permittivity was typically 4% off below 20, and 21% above. Our DFT code gives the electrons' response and force constants. A repeat uses VASP. Our own scripts take slopes where runs give only forces or Berry phases, impose symmetry and sum rules, find the modes, and apply Gonze and Lee's formulas."}, "notes": ["Our DFT code calculated the response to a field and the vibrations at Γ by perturbation theory in LDA, for the relaxed crystal."], "structure": {"cell": {"a": 10.984, "b": 7.425, "c": 5.262}, "sites": [["Ca", "4c", 0.0429, 0.25, 0.0427], ["Ta", "8d", 0.1408, 0.5056, 0.5407], ["O", "4c", 0.1454, 0.25, 0.4445], ["O", "4c", 0.3791, 0.25, 0.1699], ["O", "8d", 0.0239, 0.5421, 0.2687], ["O", "8d", 0.2109, 0.0645, 0.8753]], "relaxed_in": "LDA", "starting_structure": "a measured one from the Crystallography Open Database"}, "values": {"electronic_permittivity": 5.05, "static_permittivity": 34.1, "refractive_index": 2.246, "birefringence": 0.203, "lowest_optical_vibration_at_Γ_in_cm⁻¹": 53, "highest_vibration_at_Γ_without_the_longitudinal_shift_in_cm⁻¹": 906, "highest_vibration_at_Γ_with_the_longitudinal_shift_in_cm⁻¹": 906}, "notes_on_the_results": {"notes": ["Electronic permittivity ε∞, with the ions held: 5.18 along a, 5.43 along b and 4.53 along c, with a mean of 5.05. Well below the gap and above the vibrations, the mean gives a refractive index of 2.246, and the birefringence is 0.203.", "Born charges in e, as means over directions: Ca +2.64 (principal values +2.29, +2.41 and +3.22), Ta +6.95 (principal values +5.34, +7.50 and +8.00), O1 −2.95 (principal values −5.99, −1.63 and −1.22), O2 −2.92 (principal values −5.67, −1.80 and −1.31), O3 −2.57 (principal values −3.80, −2.23 and −1.69), O4 −2.76 (principal values −5.29, −1.82 and −1.16).", "Static permittivity, with the ions free and the cell held: 37.2 along a, 49.4 along b and 15.8 along c, with a mean of 34.1. Of the 29.1 that the ions add to the mean, 6.60 comes from the vibration at 132 cm⁻¹ (kinetic energy 68% Ta and 22% O), 5.14 from that at 216 cm⁻¹ (63% O and 34% Ca) and 3.99 from that at 231 cm⁻¹ (50% Ca and 47% O). The lowest vibration that adds 0.1 or more is at 108 cm⁻¹ (66% Ta, 21% O and 13% Ca), and adds 2.70. The polar vibrations' mean frequency, weighted by what each adds and taken over inverse squares, is 175 cm⁻¹.", "Optical vibrations at Γ, without the longitudinal shift, run from 53 to 906 cm⁻¹, and number 105. The lowest one's kinetic energy is 91% Ta, and the highest one's 99% O. With the field that a long polar wave brings, the polar vibrations reach 895 cm⁻¹ at most, so the highest frequency is still the 906 of one that isn't polar."]}, "run_times": {"this_calculation": ["Our DFT code, LDA DFPT Γ-point phonons, permittivity and Born charges with their ground state (36 atoms, 45 k-points, 96-point k-mesh for the field's response in a reduced basis): 17 min on 16 vCPUs (Intel Xeon)."]}}